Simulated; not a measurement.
{"formula": "Ba3Pd4Sb4", "space_group": "C2/m", "property": "electric field gradients and quadrupole couplings", "method": {"name": "r²SCAN+rVV10", "program": "our DFT code", "known_error": "In our tests on 74 crystals, 83 quadrupole couplings of various elements lay typically 10% from the measured ones, and within 25% four times in five, though small ones can be far off."}, "notes": ["The gradients are for atoms at rest. Vzz is the tensor's principal value of largest size. A coupling is the size of eQVzz/h, for the isotope's tabulated quadrupole moment Q (Stone, IAEA, INDC(NDS)-0833, 2021). A site's number counts its element's sites in the structure's order.", "Spin–orbit coupling is left out, which can move the gradients at and beside Sb. In our tests it moved some heavy elements' by next to nothing, and Bi's in Bi₂Se₃ by over half."], "caution": "Some of these results are doubtful; see the notes after them.", "values": {"sites": {"Ba1": {"Vzz_1e21_V_per_m2": -2.48, "asymmetry": 0.62, "isotope": "137Ba", "quadrupole_coupling_size_MHz": 14.1, "highest_NQR_line_MHz": 7.51}, "Ba2": {"Vzz_1e21_V_per_m2": -3.08, "asymmetry": 0.97, "isotope": "137Ba", "quadrupole_coupling_size_MHz": 17.6, "highest_NQR_line_MHz": 10.1}, "Pd1": {"Vzz_1e21_V_per_m2": 9.31, "asymmetry": 0.42, "isotope": "105Pd", "quadrupole_coupling_size_MHz": 149, "highest_NQR_line_MHz": 43.1}, "Pd2": {"Vzz_1e21_V_per_m2": 3.21, "asymmetry": 0.36, "isotope": "105Pd", "quadrupole_coupling_size_MHz": 51.2, "highest_NQR_line_MHz": 15.0}, "Sb1": {"Vzz_1e21_V_per_m2": -5.05, "asymmetry": 0.27, "Vzz_axis": "towards a neighbouring Pd", "isotope": "121Sb", "quadrupole_coupling_size_MHz": 66.2, "highest_NQR_line_MHz": 19.6}, "Sb2": {"Vzz_1e21_V_per_m2": 31.6, "asymmetry": 0.4, "Vzz_axis": "towards a neighbouring Sb", "isotope": "121Sb", "quadrupole_coupling_size_MHz": 415, "highest_NQR_line_MHz": 121}}}, "structure": {"cell": {"a": 26.788, "b": 4.687, "c": 4.813, "beta": 99.66}, "sites": [["Ba", "2a", 0, 0, 0], ["Ba", "4i", 0.3489, 0, 0.8584], ["Pd", "4i", 0.1012, 0, 0.5903], ["Pd", "4i", 0.2489, 0, 0.2101], ["Sb", "4i", 0.2017, 0, 0.6744], ["Sb", "4i", 0.445, 0, 0.4485]], "relaxed_in": "r²SCAN+rVV10", "starting_structure": "a calculated one from the Alexandria database"}, "ground_state": {"method": "r²SCAN+rVV10", "program": "our DFT code", "energy_above_hull_meV_per_atom": 0, "magnetic_order": "none"}, "notes_on_the_results": {"notes": ["By Löwdin's projections, Sb1's p orbital along the axis of Vzz holds 1.20 electrons, and the two across it 1.16 each on average; Sb2's p orbital along the axis of Vzz holds 0.97 electrons, and the two across it 1.32 each on average. These counts move charge from anions to cations, so they compare only between sites with like neighbours, and to about 0.03 electron. In our tests such counts followed large changes of a gradient, but not always those of about 10%.", "The gradient at Pd1 and Pd2 is what is left of large parts that cancel. In our repeats of gradients over 0.3 × 10²¹ V/m² that passed our other checks, our DFT code's and VASP's sizes differed by over a quarter at 3 of 36 sites of Pd and 12 of 55 of Pt.", "At Ba1, Ba2, Pd1 and Pd2, a coarser mesh of k-points may change the gradient by up to a quarter, or by 0.04 × 10²¹ V/m² where it is small.", "Where the asymmetry is near 1, Vzz's sign and axis say little."]}, "run_times": {"this_property": ["Our DFT code, r²SCAN+rVV10 single point with electric field gradients, 2 runs (11 atoms): 17 s (288 k-points) and 31 s (675 k-points) on 16 vCPUs (AMD EPYC).", "Our DFT code, r²SCAN+rVV10 single point (11 atoms, 288 k-points): 24 s on 16 vCPUs (AMD EPYC).", "Together these used 19 vCPU-minutes."]}}